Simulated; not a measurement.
{"formula": "Ca2Au2Al", "space_group": "C2/m", "property": "electric field gradients and quadrupole couplings", "method": {"name": "r²SCAN", "program": "dft", "known_error": "These runs use's own PAW data, which differ from the ground state's."}, "notes": ["The gradients are for atoms at rest. Vzz is the tensor's principal value of largest size. A coupling is the size of eQVzz/h, for the isotope's tabulated quadrupole moment Q (Stone, IAEA, INDC(NDS)-0833, 2021). A site's number counts its element's sites in the structure's order.", "Spin–orbit coupling is left out, which can move the gradients at and beside Au. In our tests it moved some heavy elements' by next to nothing, and Bi's in Bi₂Se₃ by over half."], "caution": "Some of these results are doubtful; see the notes after them.", "structure": {"cell": {"a": 11.176, "b": 4.411, "c": 10.835, "beta": 118.81}, "sites": [["Ca", "4i", 0.0045, 0, 0.1707], ["Ca", "4i", 0.1876, 0, 0.6075], ["Au", "4i", 0.3515, 0, 0.9315], ["Au", "4i", 0.4886, 0, 0.6261], ["Al", "4i", 0.2808, 0, 0.133]], "relaxed_in": "r²SCAN", "starting_structure": "a calculated one from the Alexandria database"}, "values": {"sites": {"Ca1": {"Vzz_1e21_V_per_m2": 1.98, "asymmetry": 0.47, "isotope": "43Ca", "quadrupole_coupling_size_MHz": 1.96, "highest_NQR_line_MHz": 0.41}, "Ca2": {"Vzz_1e21_V_per_m2": -1.25, "asymmetry": 0.3, "isotope": "43Ca", "quadrupole_coupling_size_MHz": 1.23, "highest_NQR_line_MHz": 0.261}, "Au1": {"Vzz_1e21_V_per_m2": 14.4, "asymmetry": 0.91, "Vzz_axis": "along c", "isotope": "197Au", "quadrupole_coupling_size_MHz": 190, "highest_NQR_line_MHz": 108}, "Au2": {"Vzz_1e21_V_per_m2": -19.9, "asymmetry": 0.76, "Vzz_axis": "at 15° to its shortest bond (to Al)", "isotope": "197Au", "quadrupole_coupling_size_MHz": 263, "highest_NQR_line_MHz": 144}, "Al": {"Vzz_1e21_V_per_m2": 1.72, "asymmetry": 0.02, "isotope": "27Al", "quadrupole_coupling_size_MHz": 6.11, "highest_NQR_line_MHz": 1.83}}}, "ground_state": {"method": "r²SCAN", "program": "dft", "energy_above_hull_meV_per_atom": 43, "magnetic_order": "none"}, "notes_on_the_results": {"notes": ["By Löwdin's projections in the DFT code, Au1's d orbitals hold 9.61 electrons, and dxy + dx²−y² − (dxz + dyz)/2 − dz² is 0.00, with z along the axis of Vzz; Au2's d orbitals hold 9.68 electrons, and dxy + dx²−y² − (dxz + dyz)/2 − dz² is +0.03, with z along the axis of Vzz. These counts move charge from anions to cations, so they compare only between sites with like neighbours, and to about 0.03 electron. A positive imbalance makes Vzz more positive, but uneven p orbitals, which aren't counted, often outweigh it.", "The gradient at Au1 and Au2 is less sure than the known error says. Those of linear gold(I) were 11 to 38% too small, and those of square-planar gold(III) up to 1.9 mm/s off, most of all where the measured one is near zero.", "At Ca1, Ca2 and Al, a coarser mesh of k-points may change the gradient by up to a quarter, or by 0.04 × 10²¹ V/m² where it is small.", "Where the asymmetry is near 1, Vzz's sign and axis say little."]}, "run_times": {"this_property": ["r²SCAN single point with electric field gradients (10 atoms, 1,920 k-points): 37 s on 16 vCPUs (Intel Xeon).", "r²SCAN single point with electric field gradients on a coarser k-mesh as a check (10 atoms, 960 k-points): 67 s on 4 vCPUs (Intel Xeon).", "r²SCAN single point (10 atoms, 450 k-points): 13 s on 16 vCPUs (AMD EPYC).", "Together these used 18 vCPU-minutes."]}}